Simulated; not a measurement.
{"formula": "NpPd2Si2", "space_group": "I4/mmm", "property": "electric field gradients and quadrupole couplings", "method": {"name": "r²SCAN", "program": "our DFT code", "known_error": "In our tests on 74 crystals, none a known magnet or with a U, 83 quadrupole couplings lay typically 10% from the measured ones, but small ones can be far off, and in four salts with nearly degenerate d orbitals Fe's Mössbauer splittings were mostly 1.6 to 3 times too large."}, "notes": ["The gradients are for atoms at rest. Vzz is the tensor's principal value of largest size. A coupling is the size of eQVzz/h, for the isotope's tabulated quadrupole moment Q (Stone, IAEA, INDC(NDS)-0833, 2021).", "Spin–orbit coupling is left out, which can move the gradients at and beside Np. In our tests it moved some heavy elements' by next to nothing, and Bi's in Bi₂Se₃ by over half.", "The gradient at Pd is what is left of large parts that cancel. In our repeats of gradients over 0.3 × 10²¹ V/m² that passed our other checks, our DFT code's and VASP's sizes differed by over a quarter at 3 of 36 sites of Pd and 12 of 55 of Pt.", "The gradients are those of the magnetic state, whose order, uneven filling of the orbitals or slight distortion can give a site a gradient or an asymmetry that the structure's symmetry forbids. Where it makes a site's atoms differ, the largest is given. An NQR line leaves out the hyperfine field of that order, which would split it.", "The remaining notes are on the crystal's structure and ground state.", "A partly filled 5f shell has several states in r²SCAN, and a calculation can end in one that is up to 0.1 eV per atom above the lowest, with another gap and another ranking of the magnetic orders. In our tests, r²SCAN's volumes for metals with moments on uranium, plutonium or americium ran from 6% too small to 15% too large.", "The ground state's moments on neptunium are the spins alone, without the orbital moments that spin–orbit coupling brings. The real moments on neptunium, and their order, may be quite different, and in many such metals they vanish.", "DFT can miss strong correlation in the 5f bands of neptunium, so the real states at the Fermi level may be quite different.", "r²SCAN can give a metal moments that are too large, or that the real one lacks, and can choose the wrong order."], "caution": "Some of these results are doubtful; see the notes after them.", "values": {"sites": {"Np": {"Vzz_1e21_V_per_m2": null}, "Pd": {"Vzz_1e21_V_per_m2": 0.39, "asymmetry": 0.79, "Vzz_axis": "at 60° to its shortest bond (to Si)", "isotope": "105Pd", "quadrupole_coupling_size_MHz": 6.21, "highest_NQR_line_MHz": 1.7}, "Si": {"Vzz_1e21_V_per_m2": 1.15, "asymmetry": 0.04}}}, "structure": {"cell": {"a": 4.161, "c": 10.06}, "sites": [["Np", "2a", 0, 0, 0], ["Pd", "4d", 0, 0.5, 0.25], ["Si", "4e", 0, 0, 0.3836]], "relaxed_in": "r²SCAN", "starting_structure": "a calculated one from the Materials Project"}, "ground_state": {"method": "r²SCAN", "program": "our DFT code", "energy_above_hull_meV_per_atom": 0, "magnetic_order": "antiferromagnetic"}, "notes_on_the_results": {"notes": ["In 10²¹ V/m², Vzz comes out as +4.71 (asymmetry 0.30) at Np. That isn't given as a value, since the f shell may be partly filled, and this calculation can't be relied on for which of its orbitals are filled.", "By Löwdin's projections, Pd's d orbitals hold 9.25 electrons, and dxy + dx²−y² − (dxz + dyz)/2 − dz² is +0.03, with z along the axis of Vzz. These counts move charge from anions to cations, so they compare only between sites with like neighbours, and to about 0.03 electron. A positive imbalance makes Vzz more positive, but uneven p orbitals, which aren't counted, often outweigh it.", "At Si, a coarser mesh of k-points may change the gradient by up to a quarter, or by 0.04 × 10²¹ V/m² where it is small.", "The remaining notes are on the crystal's structure and ground state.", "Learned potentials relaxed some other structures of this formula and put them higher, and DFT didn't calculate them, so one may still be lower.", "In its magnetic order, a distortion strains the crystal by up to 0.7%, which is averaged out in the structure that is given."]}, "run_times": {"this_property": ["Our DFT code, r²SCAN single point with electric field gradients, with its SCF unconverged, 2 runs (10 atoms, spin-polarised): 4.9 min (1,152 k-points) and 9.2 min (2,304 k-points) on 16 vCPUs (AMD EPYC).", "Our DFT code, r²SCAN single point with electric field gradients, 2 runs (10 atoms, spin-polarised): 5.0 min (1,152 k-points) and 25 min (2,304 k-points) on 32 vCPUs.", "Our DFT code, r²SCAN single point (10 atoms, 525 k-points, spin-polarised): 5.9 min on 16 vCPUs (AMD EPYC).", "Together these used 22 vCPU-hours."]}}